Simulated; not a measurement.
{"formula": "LaFe2SnO6", "space_group": "P1", "property": "Bader charges", "method": {"name": "r²SCAN+U (U = 2.5 eV on Fe), with Bader's analysis of the density", "program": "our DFT code", "known_error": "In our tests on over 100 crystals, our DFT code's and VASP's mean charges of an element differed by 0.01 e in the median, and by about 0.3 e at most, in perchlorates, where our DFT code's match a calculation with all the electrons."}, "notes": ["Sites are numbered by element in the order of the structure's list, and are given only where an element's atoms differ by 0.05 e or more.", "A Bader charge is not an oxidation state: in a salt it's usually smaller, and in an alloy it also counts how the atoms share the space.", "Our own script averages the atoms' charges, and gives any maximum of the density on a bond between two like atoms of a non-metal or metalloid to those atoms.", "The values leave out spin–orbit coupling.", "The remaining notes are on the crystal's structure and ground state.", "In our tests on oxides, the gap in r²SCAN with a U missed measured ones by 0.5 eV on average, and was about as often too wide as too narrow.", "r²SCAN+U can choose the wrong magnetic order, or give one to a crystal that really has none."], "caution": "The crystal's structure or ground state is in some doubt; see the notes after the results.", "values": {"mean_charges_e": {"La": 2.17, "Fe": 1.67, "Sn": 2.51, "O": -1.33}, "charges_of_unlike_sites_e": {"Fe1": 1.88, "Fe2": 1.45}, "mean_basin_volumes_Å3": {"La": 18.0, "Fe": 8.8, "Sn": 10.7, "O": 12.9}}, "structure": {"cell": {"a": 5.412, "b": 5.415, "c": 5.744, "alpha": 116.78, "beta": 91.15, "gamma": 119.84}, "sites": [["La", "1a", 0, 0, 0], ["Fe", "1a", 0.2243, 0.4511, 0.6675], ["Fe", "1a", 0.7428, 0.4782, 0.1989], ["Sn", "1a", 0.5261, 0.0558, 0.572], ["O", "1a", 0.1273, 0.5861, 0.397], ["O", "1a", 0.3912, 0.3307, 0.8762], ["O", "1a", 0.4425, 0.2806, 0.4021], ["O", "1a", 0.5481, 0.9327, 0.8683], ["O", "1a", 0.8255, 0.967, 0.4013], ["O", "1a", 0.9435, 0.4932, 0.8649]], "relaxed_in": "r²SCAN+U (U = 2.5 eV on Fe)", "starting_structure": "a calculated one from the Alexandria database"}, "ground_state": {"method": "r²SCAN+U", "program": "our DFT code", "energy_above_hull_meV_per_atom": 86, "magnetic_order": "ferrimagnetic"}, "notes_on_the_results": {"notes": ["The remaining notes are on the crystal's structure and ground state.", "The lowest calculated mixture of competing phases rests on the fitted energy of Fe, with which that metal's compounds are usually off by 0.1 eV for each of its atoms, and seldom by over 0.3. Alloys and other metal-rich compounds of Fe are left out in r²SCAN+U, and one of them might lower the mixture."]}, "run_times": {"this_property": ["Our DFT code, r²SCAN+U single point with Bader charges (10 atoms, 7×7×7 k-mesh, spin-polarised): 53 s on 16 vCPUs (AMD EPYC)."]}}